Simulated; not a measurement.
{"what": "The passage of one Hf atom through monolayer 1H-WSe₂ with two neighbouring empty Se columns.", "series": ["Metals through monolayer 1H-WSe₂ with two neighbouring empty Se columns (the metal changes)", "Hf through openings in monolayer 1H-WSe₂ (the opening changes)"], "method": "Plane-wave PAW DFT in our DFT code, with a smooth cutoff about 450 eV, Gaussian smearing of 0.01 eV, a dipole correction and a search for lower electronic states at each minimum and top. Structures, and every value that names no other method, are from r²SCAN+rVV10 on Γ alone, at its own lattice constant. The values of HSE06+rVV10, rev-vdW-DF2, RPBE are single points at those structures, and not their own minima or saddles. HSE06's rVV10 has our DFT code's own fitted damping. RPBE has no dispersion. Each value under energies includes the change that r²SCAN+rVV10 gave on a Γ-centred 3×3 k-mesh. The periodic cell is neutral, with one guest, and the sheet free-standing, with no substrate, metal film or field. Energies are static, with no zero-point or thermal terms, and with collinear spin and no spin–orbit coupling.", "search": "The learned potential PET-MAD-S 1.6 proposed the structures: it dropped the atom on up to ten spots of each face (or of one, where they're alike) and put it at 16 random places in the sheet, all within 3.1 Å of the defect's middle, and relaxed 14 ways through, of which 3 had their minima relaxed in DFT. The minima and tops given here were then relaxed in r²SCAN+rVV10, with every atom free and the cell fixed, the tops by a climbing elastic band. The atom was also dropped into the widest channel in r²SCAN+rVV10 itself. The path is the lowest over all those hops, which may be joined through copies by symmetry. Hops that looked far lower than the highest weren't climbed. No search was made for a path on which one of the sheet's atoms goes on in the guest's place, so a lower route may exist. The landings and the path were chosen on the coarser k-mesh. In choosing the deepest minimum, one more within 0.15 eV of the lowest was also compared on the finer one.", "lab_check": "The barriers are unchecked, as we found no measured one for a metal's passage through a known opening. Against related measurements, mostly on supported sheets or bulk crystals, r²SCAN+rVV10 missed two of our marks. Taking a top under the free atom's energy plus 0.3 eV as passable, it gave 4 of 5 reported outcomes (3 of them inferred with DFT's help), but not the only one that was blocked, Au at bilayer silica. For K on graphene it gave a binding 46% (0.46 eV) stronger, and a height just over 7% lower, than those on graphite, against marks of 25% and 7%. It met our marks on 6 bond lengths in graphene's holes (1.2% off on average; 4 are EXAFS fits of N-doped carbon powders) and on adatoms' sites and magnetism (5 of 6 right, but not Co's site).", "known_errors": "The search can miss a lower path or minimum. A second one, with other random starts and twice the effort, moved 5 of 58 random cases' barriers by over 0.1 eV: one down by 0.4 eV (53%), and four up by 8 to 14%. Another learned potential led DFT to a barrier over 0.1 eV lower in 2 of 27 (by 4 to 5%), and to such a deeper minimum in 1 of 28 (by 7% of its binding). Cells about twice as large moved 10 barriers by 0.05 eV on average (1.5% of their mean, but 45% of the smallest), and their binding energies by up to 7%, though the cases that depend most on the k-mesh weren't among them. In 4 cases VASP, on the same structures, differed by up to 0.02 eV in the barrier (at most 8%) and up to 0.13 eV in the binding energy (29% of that one).", "definitions": "A minimum counts if the guest has pulled none of the sheet's atoms from its place and lies within 3.9 Å of the defect's axis, or else only where no other was found. A landing is the lowest such one that an atom dropped from that side relaxed into, which can lie within the sheet, or at which the proposed paths stopped at over 2.2 Å from the middle on that side, if the way from there has the same top. A barrier is the path's top over that landing, so it leaves out the energy to get away again afterwards. The binding energy is the free atom's and the empty sheet's, less that of the deepest minimum that counts, which needn't lie on the path. A height is over the sheet's middle plane, as that lies about the atom. The solid metal is hcp Hf.", "empty_sheet": {"cell": "W27Se50", "unstrained_lattice_constant_A": 3.299, "faces_are_alike": true, "widest_straight_channel_radius_to_the_nuclei_A": 1.65, "cell_moment_muB": {"r²SCAN+rVV10": 0.0, "HSE06+rVV10": 0.0, "rev-vdW-DF2": 0.0, "RPBE": 0.0}, "highest_filled_and_lowest_empty_level_from_the_upper_vacuum_eV": {"r²SCAN+rVV10": [-5.37, -4.51], "HSE06+rVV10": [-5.61, -4.37]}, "about": "This is the lowest form that was found from starts near the plain cut. One whose atoms have hopped to other sites could be lower.", "largest_move_as_the_opening_relaxed_A": 0.38}, "free_atom_moment_muB": {"r²SCAN+rVV10": 2.0, "HSE06+rVV10": 2.0, "rev-vdW-DF2": 2.0, "RPBE": 2.0}, "outcome": "In r²SCAN+rVV10 the opening holds the atom 4.8 eV more tightly than the perfect sheet does, so getting away costs more than passing. In its deepest minimum the guest has taken the site of one W, which it has pushed 2.0 Å away. That minimum still counts, as that atom keeps at least half of its bonds.", "energies": {"barrier_from_above_eV": {"r²SCAN+rVV10": 1.41, "HSE06+rVV10": 1.33, "rev-vdW-DF2": 1.63, "RPBE": 1.79}, "binding_energy_eV": {"r²SCAN+rVV10": 6.58, "HSE06+rVV10": 6.87, "rev-vdW-DF2": 6.03, "RPBE": 5.15}, "top_over_the_free_atom_eV": {"r²SCAN+rVV10": -5.17, "HSE06+rVV10": -5.51, "rev-vdW-DF2": -4.64, "RPBE": -3.59}, "top_over_the_deepest_minimum_eV": {"r²SCAN+rVV10": 1.41, "HSE06+rVV10": 1.36, "rev-vdW-DF2": 1.39, "RPBE": 1.56}, "deepest_minimum_over_the_solid_metal_eV": {"r²SCAN+rVV10": 0.1}, "top_over_the_solid_metal_eV": {"r²SCAN+rVV10": 1.52}, "deepest_minimum_over_an_adatom_on_the_perfect_sheet_eV": {"r²SCAN+rVV10": -4.81, "HSE06+rVV10": -5.22, "rev-vdW-DF2": -4.39, "RPBE": -4.17}, "top_over_an_adatom_on_the_perfect_sheet_eV": {"r²SCAN+rVV10": -3.39, "HSE06+rVV10": -3.86, "rev-vdW-DF2": -3.0, "RPBE": -2.6}}, "agreement": {"barrier_from_above": "The 4 functionals span 0.46 eV (33% of r²SCAN+rVV10's value), and agree on the sign.", "binding_energy": "The 4 functionals span 1.72 eV (26% of r²SCAN+rVV10's value), and agree on the sign.", "top_over_the_free_atom": "The 4 functionals span 1.92 eV (37% of r²SCAN+rVV10's value), and agree on the sign."}, "rates": {"about": "log₁₀ of the passages a second of an atom at the upper landing, by Arrhenius's law with an assumed, and not calculated, attempt frequency of 10¹³ per second. It leaves out getting away on the far side, and the atom's leaving by easier ways.", "at_100_C": {"r²SCAN+rVV10": -6.0, "HSE06+rVV10": -5.0, "rev-vdW-DF2": -9.0, "RPBE": -11.2, "spread_in_decades": 6.2}, "at_400_C": {"r²SCAN+rVV10": 2.4, "HSE06+rVV10": 3.0, "rev-vdW-DF2": 0.8, "RPBE": -0.4, "spread_in_decades": 3.4}}, "landing_from_above": {"height_A": 1.85, "nearest_neighbours_A": {"W": [2.65, 2.68, 2.7], "Se": [2.73, 2.96]}, "guest_hirshfeld_moment_muB": 0.0, "guest_bader_charge_e": 1.21, "largest_move_of_a_sheet_atom_A": 0.34, "cell_moment_muB": {"r²SCAN+rVV10": 0.0, "HSE06+rVV10": 0.0, "rev-vdW-DF2": 0.0, "RPBE": 0.0}, "highest_filled_and_lowest_empty_level_from_the_upper_vacuum_eV": {"r²SCAN+rVV10": [-4.89, -4.14], "HSE06+rVV10": [-5.15, -3.99]}}, "deepest_minimum": {"height_A": 0.68, "nearest_neighbours_A": {"Se": [2.58, 2.82, 2.92], "W": [2.62, 2.86, 3.03, 3.21, 3.34]}, "guest_hirshfeld_moment_muB": 0.1, "guest_bader_charge_e": 1.6, "sheet_bonds_opened": ["W–W from 2.80 to 4.20 Å", "Se–W from 2.44 to 4.33 Å"], "sheet_bonds_made": ["Se–W from 4.11 to 2.96 Å", "Se–W from 3.69 to 2.97 Å"], "largest_move_of_a_sheet_atom_A": 2.04, "cell_moment_muB": {"r²SCAN+rVV10": 2.0, "HSE06+rVV10": 2.0, "rev-vdW-DF2": 2.0, "RPBE": 2.0}, "highest_filled_and_lowest_empty_level_from_the_upper_vacuum_eV": {"r²SCAN+rVV10": [-5.11, -4.62], "HSE06+rVV10": [-5.36, -4.53]}}, "top_of_the_path": {"height_A": 0.01, "nearest_neighbours_A": {"Se": [2.64, 2.78, 2.8, 2.87, 3.01], "W": [2.64, 2.71, 2.86, 2.86]}, "guest_hirshfeld_moment_muB": 0.01, "guest_bader_charge_e": 1.51, "sheet_bonds_opened": ["W–W from 2.80 to 4.56 Å", "Se–W from 2.44 to 3.36 Å", "Se–W from 2.67 to 4.11 Å"], "sheet_bonds_made": ["Se–W from 4.11 to 2.60 Å", "Se–W from 3.69 to 2.57 Å"], "largest_move_of_a_sheet_atom_A": 1.78, "cell_moment_muB": {"r²SCAN+rVV10": 0.0, "HSE06+rVV10": 0.0, "rev-vdW-DF2": 0.0, "RPBE": 0.0}, "highest_filled_and_lowest_empty_level_from_the_upper_vacuum_eV": {"r²SCAN+rVV10": [-5.28, -4.82], "HSE06+rVV10": [-5.53, -4.72]}, "energy_of_bending_the_sheet_alone_eV": 4.21}, "path": {"about": "From above to below, in r²SCAN+rVV10, without the finer mesh. Energies count from the landing from above, and the images' include the smearing's entropy.", "steps": [{"minimum_eV": 0.0, "height_A": 1.85, "nearest_neighbours_A": {"W": [2.65, 2.68, 2.7], "Se": [2.73, 2.96]}}, {"hop": "climbed", "top_eV": 0.19, "images_height_A": [1.85, 1.8, 1.73, 1.7, 1.67], "images_eV": [0.0, 0.07, 0.23, 0.1, 0.03], "images_cell_moment_muB": [0, 0, 0, 0, 0]}, {"minimum_eV": 0.03, "height_A": 1.67, "nearest_neighbours_A": {"W": [2.58, 2.68, 2.95, 3.28], "Se": [2.68, 2.73]}}, {"hop": "climbed", "top_eV": 0.5, "images_height_A": [1.67, 1.58, 1.32, 0.67, 0.68], "images_eV": [0.03, 0.5, 0.45, 0.08, -0.03], "images_cell_moment_muB": [0.0, 0.0, 0.0, 0.0, 2.0]}, {"minimum_eV": -0.03, "height_A": 0.68, "nearest_neighbours_A": {"Se": [2.58, 2.82, 2.92], "W": [2.62, 2.86, 3.03, 3.21, 3.34]}}, {"hop": "climbed", "top_eV": 1.35, "images_height_A": [0.68, 0.37, 0.29, 0.21, 0.01, -0.24], "images_eV": [-0.03, 0.02, 0.11, 0.81, 1.35, 1.02], "images_cell_moment_muB": [2.0, 0.0, 0.0, 0.0, 0.0, 0.0]}, {"minimum_eV": 1.02, "height_A": -0.24, "nearest_neighbours_A": {"W": [2.59, 2.71, 2.77, 2.87], "Se": [2.63, 2.7, 2.74, 2.74, 2.94]}}, {"hop": "climbed", "top_eV": 1.25, "images_height_A": [-0.24, -0.75, -1.27, -1.62, -1.82, -2.01, -1.89, -1.82, -1.67], "images_eV": [1.02, 1.16, 1.25, 1.09, 0.76, 0.47, 0.52, 0.13, 0.03], "images_cell_moment_muB": [0.0, 0.0, 0.0, 0.0, 0.0, 0.0, 0.0, 0.0, 0.0]}, {"minimum_eV": 0.03, "height_A": -1.67, "nearest_neighbours_A": {"W": [2.58, 2.68, 2.95, 3.28], "Se": [2.68, 2.73]}}, {"hop": "a copy of another by symmetry", "top_eV": 0.19, "images_height_A": [-1.67, -1.7, -1.73, -1.8, -1.85], "images_eV": [0.03, 0.1, 0.23, 0.07, 0.0], "images_cell_moment_muB": [0, 0, 0, 0, 0]}, {"minimum_eV": 0.0, "height_A": -1.85, "nearest_neighbours_A": {"W": [2.65, 2.68, 2.7], "Se": [2.73, 2.96]}}], "crosses_this_far_from_the_axis_A": 1.5, "higher_paths_tops_eV": [1.39, 1.49]}, "structures": {"about": "Cartesian positions in Å, from r²SCAN+rVV10, of the guest and of 24 of the sheet's atoms about its way.", "cell": [[14.846, 8.572, 0.0], [-14.846, 8.572, 0.0], [0.0, 0.0, 17.0]], "empty": ["W 4.07 -3.30 0.00", "W 2.13 -0.62 0.00", "Se 3.93 -1.40 1.64", "Se 3.93 -1.40 -1.64", "Se -3.95 1.44 1.66", "Se -3.95 1.44 -1.66", "W -0.66 -0.38 0.00", "W -2.23 2.23 0.00", "W 0.53 2.15 0.00", "Se 2.18 1.26 1.67", "Se 2.18 1.26 -1.67", "Se 0.76 4.10 1.64", "Se 0.76 4.10 -1.64", "W 3.99 2.30 0.00", "W -2.34 -3.18 0.00", "Se -0.73 -4.14 1.66", "Se -0.73 -4.14 -1.66", "W 0.82 -3.04 0.00", "Se 2.39 -4.18 1.64", "Se 2.39 -4.18 -1.64", "Se -4.03 -4.21 1.64", "W -3.93 -0.43 0.00", "Se -2.17 -1.25 1.72", "Se -2.17 -1.25 -1.72"], "landing_from_above": ["Hf 0.46 -1.45 1.83", "W 4.09 -3.33 -0.03", "W 2.23 -0.56 0.00", "Se 3.97 -1.43 1.65", "Se 3.99 -1.43 -1.67", "Se -3.98 1.45 1.63", "Se -3.98 1.45 -1.67", "W -0.84 -0.11 -0.08", "W -2.24 2.27 -0.02", "W 0.55 2.24 0.03", "Se 2.22 1.30 1.70", "Se 2.19 1.33 -1.65", "Se 0.76 4.16 1.68", "Se 0.77 4.15 -1.63", "W 4.00 2.32 0.01", "W -2.36 -3.21 0.01", "Se -0.75 -4.15 1.71", "Se -0.78 -4.20 -1.68", "W 0.87 -3.27 -0.05", "Se 2.45 -4.26 1.64", "Se 2.51 -4.27 -1.73", "Se -4.05 -4.21 1.66", "W -3.99 -0.44 -0.02", "Se -2.26 -1.22 1.71", "Se -2.27 -1.31 -1.71"], "deepest_minimum": ["Hf -0.36 -0.58 0.53", "W 4.17 -3.41 0.00", "W 2.41 -0.95 -0.04", "Se 4.08 -1.52 1.69", "Se 4.10 -1.55 -1.75", "Se -3.97 1.48 1.66", "Se -3.94 1.42 -1.70", "W -1.02 1.03 -1.43", "W -2.37 2.55 -0.01", "W 0.45 2.48 -0.04", "Se 1.85 1.01 1.58", "Se 1.94 1.06 -1.68", "Se 0.72 4.26 1.73", "Se 0.75 4.28 -1.71", "W 3.84 2.19 -0.03", "W -2.30 -3.26 0.12", "Se -0.65 -4.21 1.74", "Se -0.67 -4.17 -1.58", "W 1.02 -3.23 0.06", "Se 2.54 -4.30 1.72", "Se 2.49 -4.30 -1.65", "Se -4.06 -4.26 1.70", "W -3.96 -0.43 0.04", "Se -2.41 -1.38 1.89", "Se -2.13 -1.33 -1.53"], "top_of_the_path": ["Hf -0.35 -1.50 -0.15", "W 4.31 -3.45 0.01", "W 2.48 -1.10 -0.07", "Se 4.10 -1.54 1.73", "Se 4.17 -1.55 -1.74", "Se -3.97 1.48 1.58", "Se -3.95 1.50 -1.77", "W -1.57 0.76 -1.03", "W -2.42 2.80 0.02", "W 0.21 2.42 -0.06", "Se 2.03 1.08 1.31", "Se 0.87 0.41 -1.75", "Se 0.69 4.14 1.71", "Se 0.73 4.18 -1.67", "W 4.02 2.26 0.13", "W -2.56 -3.32 -0.03", "Se -0.62 -3.96 1.58", "Se -0.57 -3.98 -1.58", "W 1.45 -3.43 0.04", "Se 2.76 -4.40 1.83", "Se 2.74 -4.42 -1.76", "Se -4.12 -4.25 1.71", "W -4.14 -0.45 -0.13", "Se -2.40 -1.28 1.50", "Se -2.56 -1.51 -1.87"]}, "run_times": ["relaxation with r²SCAN+rVV10 in our DFT code (3 atoms): 8 s on 8 vCPUs (AMD EPYC).", "starting structures, relaxed by the learned potential PET-MAD-S 1.6 (77 atoms): 65 s on 4 vCPUs (AMD EPYC).", "r²SCAN+rVV10 relaxations in our DFT code, with searches for lower electronic states, 27 runs (77 to 78 atoms): 145 to 1,363 s each on 16 vCPUs (AMD EPYC, Intel Xeon).", "a search for resting places and paths, by the learned potential PET-MAD-S 1.6 (78 atoms): 1,395 s on 8 vCPUs (AMD EPYC).", "r²SCAN+rVV10 climbing elastic band in our DFT code, with a search for lower electronic states at its top, 6 runs (78 atoms): 854 to 5,657 s each on 16 vCPUs (AMD EPYC, Intel Xeon).", "single points in our DFT code, with searches for lower electronic states, by r²SCAN+rVV10, rev-vdW-DF2, RPBE, 6 runs (1 to 78 atoms): 75 to 3,113 s each on 16 vCPUs (AMD EPYC, AMD EPYC 9755, Intel Xeon).", "HSE06+rVV10 single point in our DFT code, started from r²SCAN+rVV10's, with searches for lower electronic states, 3 runs (78 atoms): 42 to 123 s each on one H100.", "single points in our DFT code, with searches for lower electronic states, by r²SCAN+rVV10 (77 atoms): 956 s on 16 vCPUs (Intel Xeon).", "HSE06+rVV10 single point in our DFT code, started from r²SCAN+rVV10's, with searches for lower electronic states, 2 runs (1 to 77 atoms): 18 to 48 s each on one H200.", "r²SCAN+rVV10 relaxation of the solid metal in our DFT code (2 atoms): 29 s on 8 vCPUs (AMD EPYC)."]}